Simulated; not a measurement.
{"formula": "C6H21Cl3N2", "space_group": "P2_1", "property": "electric field gradients and quadrupole couplings", "method": {"name": "r²SCAN+rVV10", "program": "dft", "known_error": "In our tests on 74 crystals, 83 quadrupole couplings of various elements lay typically 10% from the measured ones, and within 25% four times in five, though small ones can be far off."}, "notes": ["The gradients are for atoms at rest. Vzz is the tensor's principal value of largest size. A coupling is the size of eQVzz/h, for the isotope's tabulated quadrupole moment Q (Stone, IAEA, INDC(NDS)-0833, 2021). A site's number counts its element's sites in the structure's order.", "Our tests had no ²H, and no ¹⁴N in a molecule. Where water or a CH₃, NH₃ or NH₄ group turns, a measured coupling is an average, and can be far smaller.", "The remaining notes are on the crystal's structure and ground state.", "In a crystal of molecules, the gap in r²SCAN+rVV10 was typically 35 to 45% narrower than by G₀W₀ in our tests."], "values": {"sites": {"C1": {"Vzz_1e21_V_per_m2": 3.94, "asymmetry": 0.07}, "C2": {"Vzz_1e21_V_per_m2": 3.94, "asymmetry": 0.07}, "C3": {"Vzz_1e21_V_per_m2": 4.06, "asymmetry": 0.03}, "C4": {"Vzz_1e21_V_per_m2": 3.97, "asymmetry": 0.04}, "C5": {"Vzz_1e21_V_per_m2": 3.89, "asymmetry": 0.03}, "C6": {"Vzz_1e21_V_per_m2": 3.8, "asymmetry": 0.02}, "H1": {"Vzz_1e21_V_per_m2": 2.73, "asymmetry": 0.07, "isotope": "2H", "quadrupole_coupling_size_MHz": 0.189, "highest_NQR_line_MHz": 0.145}, "H2": {"Vzz_1e21_V_per_m2": 2.7, "asymmetry": 0.08, "isotope": "2H", "quadrupole_coupling_size_MHz": 0.186, "highest_NQR_line_MHz": 0.143}, "H3": {"Vzz_1e21_V_per_m2": 2.7, "asymmetry": 0.08, "isotope": "2H", "quadrupole_coupling_size_MHz": 0.186, "highest_NQR_line_MHz": 0.143}, "H4": {"Vzz_1e21_V_per_m2": 2.7, "asymmetry": 0.07, "isotope": "2H", "quadrupole_coupling_size_MHz": 0.187, "highest_NQR_line_MHz": 0.143}, "H5": {"Vzz_1e21_V_per_m2": 2.69, "asymmetry": 0.07, "isotope": "2H", "quadrupole_coupling_size_MHz": 0.186, "highest_NQR_line_MHz": 0.143}, "H6": {"Vzz_1e21_V_per_m2": 2.24, "asymmetry": 0.01, "isotope": "2H", "quadrupole_coupling_size_MHz": 0.155, "highest_NQR_line_MHz": 0.117}, "H7": {"Vzz_1e21_V_per_m2": 2.35, "asymmetry": 0.02, "isotope": "2H", "quadrupole_coupling_size_MHz": 0.162, "highest_NQR_line_MHz": 0.122}, "H8": {"Vzz_1e21_V_per_m2": 2.73, "asymmetry": 0.06, "isotope": "2H", "quadrupole_coupling_size_MHz": 0.189, "highest_NQR_line_MHz": 0.144}, "H9": {"Vzz_1e21_V_per_m2": 2.66, "asymmetry": 0.06, "isotope": "2H", "quadrupole_coupling_size_MHz": 0.184, "highest_NQR_line_MHz": 0.141}, "H10": {"Vzz_1e21_V_per_m2": 2.66, "asymmetry": 0.06, "isotope": "2H", "quadrupole_coupling_size_MHz": 0.184, "highest_NQR_line_MHz": 0.141}, "H11": {"Vzz_1e21_V_per_m2": 2.72, "asymmetry": 0.08, "isotope": "2H", "quadrupole_coupling_size_MHz": 0.188, "highest_NQR_line_MHz": 0.145}, "H12": {"Vzz_1e21_V_per_m2": 2.68, "asymmetry": 0.07, "isotope": "2H", "quadrupole_coupling_size_MHz": 0.186, "highest_NQR_line_MHz": 0.142}, "H13": {"Vzz_1e21_V_per_m2": 2.67, "asymmetry": 0.07, "isotope": "2H", "quadrupole_coupling_size_MHz": 0.185, "highest_NQR_line_MHz": 0.142}, "H14": {"Vzz_1e21_V_per_m2": 2.73, "asymmetry": 0.08, "isotope": "2H", "quadrupole_coupling_size_MHz": 0.189, "highest_NQR_line_MHz": 0.145}, "H15": {"Vzz_1e21_V_per_m2": 2.7, "asymmetry": 0.08, "isotope": "2H", "quadrupole_coupling_size_MHz": 0.187, "highest_NQR_line_MHz": 0.144}, "H16": {"Vzz_1e21_V_per_m2": 2.68, "asymmetry": 0.07, "isotope": "2H", "quadrupole_coupling_size_MHz": 0.185, "highest_NQR_line_MHz": 0.142}, "H17": {"Vzz_1e21_V_per_m2": 2.66, "asymmetry": 0.07, "isotope": "2H", "quadrupole_coupling_size_MHz": 0.184, "highest_NQR_line_MHz": 0.141}, "H18": {"Vzz_1e21_V_per_m2": 2.73, "asymmetry": 0.07, "isotope": "2H", "quadrupole_coupling_size_MHz": 0.189, "highest_NQR_line_MHz": 0.145}, "H19": {"Vzz_1e21_V_per_m2": 2.76, "asymmetry": 0.07, "isotope": "2H", "quadrupole_coupling_size_MHz": 0.191, "highest_NQR_line_MHz": 0.146}, "H20": {"Vzz_1e21_V_per_m2": 2.75, "asymmetry": 0.07, "isotope": "2H", "quadrupole_coupling_size_MHz": 0.19, "highest_NQR_line_MHz": 0.146}, "H21": {"Vzz_1e21_V_per_m2": 0.63, "asymmetry": 0.03, "isotope": "2H", "quadrupole_coupling_size_MHz": 0.043, "highest_NQR_line_MHz": 0.033}, "N1": {"Vzz_1e21_V_per_m2": -2.76, "asymmetry": 0.02, "isotope": "14N", "quadrupole_coupling_size_MHz": 1.36, "highest_NQR_line_MHz": 1.03}, "N2": {"Vzz_1e21_V_per_m2": -2.48, "asymmetry": 0.03, "isotope": "14N", "quadrupole_coupling_size_MHz": 1.22, "highest_NQR_line_MHz": 0.927}, "Cl1": {"Vzz_1e21_V_per_m2": -3.06, "asymmetry": 0.47, "Vzz_axis": "at 83° to the line to its nearest atom, an H", "isotope": "35Cl", "quadrupole_coupling_size_MHz": 6.05, "highest_NQR_line_MHz": 3.13}, "Cl2": {"Vzz_1e21_V_per_m2": 10.9, "asymmetry": 0.05, "Vzz_axis": "towards a neighbouring H", "isotope": "35Cl", "quadrupole_coupling_size_MHz": 21.5, "highest_NQR_line_MHz": 10.7}, "Cl3": {"Vzz_1e21_V_per_m2": 16.3, "asymmetry": 0.06, "Vzz_axis": "towards a neighbouring H", "isotope": "35Cl", "quadrupole_coupling_size_MHz": 32.2, "highest_NQR_line_MHz": 16.1}}}, "structure": {"cell": {"a": 5.319, "b": 10.13, "c": 11.111, "beta": 91.29}, "sites": [["C", "2a", 0.1127, 0, 0.4559], ["C", "2a", 0.1081, 0.6603, 0.8393], ["C", "2a", 0.155, 0.1358, 0.6377], ["C", "2a", 0.1716, 0.8931, 0.8951], ["C", "2a", 0.1954, 0.2723, 0.0325], ["C", "2a", 0.2231, 0.6523, 0.4922], ["H", "2a", 0.0215, 0.4426, 0.598], ["H", "2a", 0.0365, 0.0887, 0.186], ["H", "2a", 0.0505, 0.1744, 0.7131], ["H", "2a", 0.0723, 0.9868, 0.9007], ["H", "2a", 0.0915, 0.2402, 0.9521], ["H", "2a", 0.1219, 0.3147, 0.2085], ["H", "2a", 0.1139, 0.4894, 0.3969], ["H", "2a", 0.1355, 0.7259, 0.549], ["H", "2a", 0.1953, 0.0775, 0.4017], ["H", "2a", 0.2128, 0.6268, 0.9189], ["H", "2a", 0.2357, 0.6765, 0.7655], ["H", "2a", 0.2602, 0.9371, 0.4939], ["H", "2a", 0.2393, 0.2156, 0.5867], ["H", "2a", 0.2849, 0.3671, 0.0167], ["H", "2a", 0.2655, 0.8703, 0.9808], ["H", "2a", 0.3002, 0.0678, 0.6697], ["H", "2a", 0.3079, 0.8961, 0.8235], ["H", "2a", 0.3158, 0.6993, 0.4171], ["H", "2a", 0.335, 0.1985, 0.0585], ["H", "2a", 0.3564, 0.5935, 0.545], ["H", "2a", 0.4239, 0.7805, 0.1913], ["N", "2a", 0.0157, 0.2876, 0.1318], ["N", "2a", 0.0225, 0.564, 0.444], ["Cl", "2a", 0.3443, 0.3298, 0.3597], ["Cl", "2a", 0.35, 0.6297, 0.1482], ["Cl", "2a", 0.4896, 0.916, 0.2304]], "relaxed_in": "r²SCAN+rVV10", "starting_structure": "a measured one from the Crystallography Open Database"}, "ground_state": {"method": "r²SCAN+rVV10", "program": "dft", "energy_above_hull_meV_per_atom": 89, "magnetic_order": "none"}, "notes_on_the_results": {"notes": ["By Löwdin's projections, Cl1's p orbital along the axis of Vzz holds 1.94 electrons, and the two across it 1.87 each on average; Cl2's p orbital along the axis of Vzz holds 1.70 electrons, and the two across it 1.95 each on average; Cl3's p orbital along the axis of Vzz holds 1.59 electrons, and the two across it 1.97 each on average. These counts move charge from anions to cations, so they compare only between sites with like neighbours, and to about 0.03 electron. In our tests such counts followed large changes of a gradient, but not always those of about 10%.", "The remaining notes are on the crystal's structure and ground state.", "Its volume ends 5% smaller than in the measured structure from which it began. The calculation leaves out thermal and zero-point expansion."]}, "run_times": {"this_property": ["r²SCAN+rVV10 single point with electric field gradients (64 atoms, 72 k-points): 36 s on 16 vCPUs (Intel Xeon).", "r²SCAN+rVV10 single point (64 atoms, 72 k-points): 57 s on 16 vCPUs (Intel Xeon).", "Together these used 25 vCPU-minutes."]}}